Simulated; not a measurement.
{"formula": "TiNiSb", "space_group": "F-43m", "property": "relaxed structure and ground state", "method": {"name": "optB86b-vdW", "program": "VASP 6.6.1", "in_general": "The crystal is relaxed with density functional theory in VASP, a plane-wave PAW code, using optB86b-vdW, a nonlocal van der Waals functional, with spin. DFT starts from a learned potential's guess (PET-MAD or PET-OMat) where that lies near the starting structure, and from the starting structure too where the guess goes far. A few collinear magnetic orders are tried wherever a moment survives, and the relaxation keeps the starting symmetry unless such an order lowers it. All this is at 0 K, for perfectly ordered crystals, without zero-point energy, spin–orbit coupling or a Hubbard U. VASP gives the energies, forces and stresses, and our own optimiser moves the atoms and the cell, with the stress corrected for the finite cutoff."}, "values": {"volume_Å3_per_atom": 17.21, "density_g_per_cm3": 7.35, "formation_energy_eV_per_atom": -0.498, "band_gap_eV": 0.0, "magnetic_order": "none"}, "structure": {"cell": {"a": 5.91}, "sites": [["Ti", "4a", 0, 0, 0], ["Ni", "4c", 0.25, 0.25, 0.25], ["Sb", "4b", 0.5, 0.5, 0.5]], "relaxed_in": "optB86b-vdW", "starting_structure": "a measured one from the Crystallography Open Database", "before_relaxation": {"space_group": "F-43m", "cell": {"a": 5.878}, "sites": [["Ti", "4a", 0, 0, 0], ["Ni", "4c", 0.25, 0.25, 0.25], ["Sb", "4b", 0.5, 0.5, 0.5]]}}, "measured": ["Measured at an unlisted temperature: a = 5.878 Å (Acta Physica Polonica, A 44, 147, 1973; COD 1539550). The relaxed volume is 1.6% larger."], "notes_on_the_results": {"notes": ["Relaxed TiNiSb: space group F-43m, 3 atoms in the primitive cell, 17.21 Å³ per atom, 7.35 g/cm³", "Neighbours: Ti has 4 Ni at 2.56 Å and 6 Sb at 2.96 Å. Ni has 4 Ti at 2.56 Å and 4 Sb at 2.56 Å. Sb has 4 Ni at 2.56 Å and 6 Ti at 2.96 Å.", "Formation energy: −0.498 eV per atom, from ω-Ti (space group P6/mmm; optB86b-vdW puts this form 11 meV per atom lower than hcp Ti), ferromagnetic fcc Ni (space group Fm-3m) and rhombohedral Sb (space group R-3m).", "Magnetism: no moments. No lower state came from starting with parallel or opposed spins.", "Band gap (optB86b-vdW): none, so it is a metal. The density of states at the Fermi level, averaged over about 0.1 eV, is 1.08 per eV per atom."]}, "run_times": {"this_calculation": ["VASP, optB86b-vdW single point, 12 runs (light settings): from 15 s (3 atoms, 432 k-points) to 2.3 min (6 atoms, 216 k-points, spin-polarised) on 16 vCPUs, summing to 13 min.", "The learned potential PET-OMat, finite-difference Hessian to precondition DFT's relaxation, 2 runs (3 atoms): 7 to 9 s each on 4 vCPUs (AMD EPYC).", "VASP, optB86b-vdW relaxation, 2 runs (3 atoms): 46 s (7×7×7 k-mesh, 2 steps) and 2.1 min (13×13×13 k-mesh, 4 steps) on 16 vCPUs (Intel Xeon).", "VASP, optB86b-vdW single point with band energies (3 atoms, 1,024 k-points, bands at 96 k-points): 40 s on 16 vCPUs (Intel Xeon).", "Together these used 4.4 vCPU-hours."]}}